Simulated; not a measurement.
{"formula": "Ba2V2OSe2F2", "space_group": "I4/mmm", "property": "dielectric response", "method": {"name": "r²SCAN finite displacements for the vibrations and the Born charges, by forces and Berry phases, and HSE06 perturbation theory for the electronic permittivity, at 0 K, in its magnetic order", "program": "dft", "known_error": "In our tests of this method on magnetic insulators in which HSE06 gave a value, most of them with a U, the electronic permittivity was typically 5% from the measured one (12 crystals, whose mean errors reached 10%), and the static one typically 7% (15, many measured at room temperature, whose mean errors reached 21%)."}, "notes": ["Perturbation theory here doesn't take r²SCAN with spin, so the electronic permittivity is HSE06's, on the same structure.", "The indices and the reflectance, at normal incidence, hold well below the gap and above the vibrations, and the polarisability is by Clausius and Mossotti's relation. A single permittivity is a mean over directions, and the single index and the reflectance follow from the mean electronic permittivity. The principal indices are listed lowest first, and the birefringence is their spread.", "Tensors have x along a and y in the plane of a and b, and a Born tensor is that of the atom at its site's listed position, with a row for each direction of the field.", "The listed frequencies are harmonic, at Γ and transverse, with each degenerate set given once. Stability away from Γ wasn't calculated.", "The remaining notes are on the crystal's structure and ground state.", "r²SCAN can choose the wrong magnetic order, or give one to a crystal that really has none."], "caution": "Some of these results are doubtful; see the notes after them.", "structure": {"cell": {"a": 4.222, "c": 19.277}, "sites": [["Ba", "4e", 0, 0, 0.1686], ["V", "4c", 0, 0.5, 0], ["O", "2a", 0, 0, 0], ["Se", "4e", 0, 0, 0.4113], ["F", "4d", 0, 0.5, 0.25]], "relaxed_in": "r²SCAN", "starting_structure": "a calculated one from the Open Quantum Materials Database"}, "values": {"static_permittivity": null, "electronic_permittivity": 4.71, "ionic_permittivity": null, "refractive_index": 2.17, "principal_refractive_indices": [1.994, 2.254, 2.254], "birefringence": 0.26, "reflectance_below_the_gap": 0.136, "electronic_polarisability_Å3_per_formula_unit": 22.7, "static_permittivity_tensor": null, "electronic_permittivity_tensor": [[5.08, 0, 0], [0, 5.08, 0], [0, 0, 3.97]], "born_charges_e": [{"site": "Ba", "mean": 2.95, "tensor": [[2.66, 0, 0], [0, 2.66, 0], [0, 0, 3.52]]}, {"site": "V", "mean": 1.61, "tensor": [[1.93, 0, 0], [0, 2.54, 0], [0, 0, 0.37]]}, {"site": "O", "mean": -2.28, "tensor": [[-3.07, 0, 0], [0, -3.07, 0], [0, 0, -0.68]]}, {"site": "Se", "mean": -1.71, "tensor": [[-1.98, 0, 0], [0, -1.98, 0], [0, 0, -1.18]]}, {"site": "F", "mean": -1.71, "tensor": [[-1.38, 0, 0], [0, -1.38, 0], [0, 0, -2.36]]}], "infrared_active_frequencies_cm-1": [29, 87, 135, 163, 184, 208, 208, 284, 428], "permittivity_that_each_adds": null, "other_optical_frequencies_cm-1": [85, 136, 141, 169, 186, 210, 265], "highest_polar_longitudinal_frequency_cm-1": 479}, "ground_state": {"method": "r²SCAN", "program": "dft", "energy_above_hull_meV_per_atom": 2, "magnetic_order": "antiferromagnetic"}, "notes_on_the_results": {"notes": ["The static permittivity is too unsure to count as a result. It rests on a polar vibration so soft, at 29 cm⁻¹, that a small error in the forces would change it by more than a fifth. As calculated, the static permittivity would be 10.5 in the plane of a and b and 58.1 along c, with a mean of 26.4. The polar vibrations' mean frequency, weighted by what each adds and taken over inverse squares, is only roughly 32 cm⁻¹.", "The lowest optical vibration's kinetic energy is 51% O, 32% Ba and 11% Se, and the highest one's 79% O and 20% V.", "Where the gap without exact exchange is narrow or closed, as it is here, HSE06's electronic permittivity can be far off.", "The structure's symmetry forbids piezoelectricity.", "For comparison, the crystal was relaxed again and calculated wholly in PBEsol, with a U of 2.4 eV on V. Its volume there is 2.5% smaller. Its gap on the k-mesh is then 1.04 eV. That gives a mean electronic permittivity of 5.44 and no firm static one, with the lowest vibration at 29 cm⁻¹. That relaxation, and any run in PBEsol with phonons or Berry phases, count in this record's times, but not in its values.", "The remaining notes are on the crystal's structure and ground state.", "Without a U, the gap in r²SCAN of a compound with moments on an open d shell can be several times too narrow."]}, "run_times": {"this_property": ["r²SCAN finite-difference Γ-point phonons with their ground state, 2 runs (9 atoms, spin-polarised): 2.4 min (128 k-points) and 9.2 min (576 k-points) on 16 vCPUs (Intel Xeon).", "r²SCAN single point with Berry-phase polarisation, 13 runs (9 atoms, 9×9×9 k-mesh, spin-polarised): 26 s to 1.8 min each on 16 vCPUs (Intel Xeon), summing to 10 min.", "HSE06 single point (9 atoms, 75 k-points, spin-polarised): 47 s on 16 vCPUs (Intel Xeon).", "HSE06 DFPT permittivity and Born charges with their ground state (9 atoms, 75 k-points, further k-points of its own for the field's response, spin-polarised): 6.9 min on 32 vCPUs (Intel Xeon).", "PBEsol+U single point, 3 runs (9 atoms, spin-polarised): from 15 s (64 k-points) to 44 s (392 k-points) on 4 vCPUs (Intel Xeon), summing to 89 s.", "PBEsol+U relaxation (9 atoms, 100 k-points, spin-polarised, 6 steps): 34 s on 4 vCPUs (Intel Xeon).", "PBEsol+U single point with band energies (9 atoms, 243 k-points, bands at 94 k-points, spin-polarised): 18 s on 16 vCPUs (Intel Xeon).", "PBEsol+U single point with band energies (9 atoms, 243 k-points, bands at 66 k-points, spin-polarised): 55 s on 4 vCPUs (Intel Xeon).", "PBEsol+U DFPT Γ-point phonons, permittivity and Born charges with their ground state (9 atoms, 100 k-points, further k-points of its own for the field's response, spin-polarised): 85 s on 16 vCPUs (Intel Xeon).", "PBEsol+U DFPT Γ-point phonons with their ground state (9 atoms, 400 k-points, spin-polarised): 2.2 min on 16 vCPUs (Intel Xeon).", "Together these used 11 vCPU-hours."]}}